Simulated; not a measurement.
{"series": "The (20-23)[1-210] symmetric tilt boundary in hcp crystals", "what_changes": "the crystal", "about": "These values are gathered from the members' own records, and the series may have further members that aren't given here. A pair of members is compared in the methods that have both. The methods disagree on it if two put it in opposite orders, each by more than any stated margin, and it's otherwise too close to tell if one is within that margin. Signs are counted likewise. A percentage is null where the mean size is within the margin. Agreement between methods doesn't show that they're right.", "quantities": [{"quantity": "the boundary's energy, in J/m²", "methods_and_checks": [{"for": ["Co"], "about": "DFT at 0 K in the DFT code, on the lowest form that a search with potentials found, but for any that was set aside. The parted faces keep the boundary's repeat, with no larger reconstruction, and may keep part of the boundary. This sort missed its lab check, of clean boundaries in metals. The median of three of our higher-energy boundaries stood for a polycrystal. The energies were measured hot, and ours are at 0 K. Works of separation are unchecked."}, {"for": ["Hf", "Os", "Re", "Ru", "Ti", "Zr"], "about": "DFT at 0 K in the DFT code, on the lowest form that a search with potentials found, but for any that was set aside. r²SCAN relaxed it, and PBEsol and RPBE are single points, scaled to their own bulk volumes. The parted faces keep the boundary's repeat, with no larger reconstruction, and may keep part of the boundary. This sort missed its lab check, of clean boundaries in metals. The median of three of our higher-energy boundaries stood for a polycrystal. The energies were measured hot, and ours are at 0 K. Works of separation are unchecked."}], "members": [{"member": "Co"}, {"member": "Hf", "r²SCAN": 0.799, "PBEsol": 0.742, "RPBE": 0.727}, {"member": "Os", "r²SCAN": 2.248, "PBEsol": 2.369, "RPBE": 2.082}, {"member": "Re", "r²SCAN": 1.491, "PBEsol": 1.619, "RPBE": 1.433}, {"member": "Ru", "r²SCAN": 1.743, "PBEsol": 1.888, "RPBE": 1.607}, {"member": "Ti", "note": "In our r²SCAN single points the ω phase lies about 15 meV an atom below hcp, so an ω-like core would be favoured.", "r²SCAN": 0.677, "PBEsol": 0.635, "RPBE": 0.626}, {"member": "Zr", "note": "In our r²SCAN single points the ω phase lies about 15 meV an atom below hcp, so an ω-like core would be favoured. With all its atoms free, the cleaved cell's thin grains or its second boundary changed, and r²SCAN's work of separation was 2.66 J/m². So the half of it around that boundary was held, which can leave the work a few per cent high. The grains are distorted even in their middles (an atom's neighbours lie up to 0.13 Å from their places), so the two boundaries interact. ", "r²SCAN": 0.572, "PBEsol": 0.504, "RPBE": 0.526}]}, {"quantity": "the work of separation, in J/m²", "methods_and_checks": [{"for": ["Co"], "about": "DFT at 0 K in the DFT code, on the lowest form that a search with potentials found, but for any that was set aside. The parted faces keep the boundary's repeat, with no larger reconstruction, and may keep part of the boundary. This sort missed its lab check, of clean boundaries in metals. The median of three of our higher-energy boundaries stood for a polycrystal. The energies were measured hot, and ours are at 0 K. Works of separation are unchecked."}, {"for": ["Hf", "Os", "Re", "Ru", "Ti", "Zr"], "about": "DFT at 0 K in the DFT code, on the lowest form that a search with potentials found, but for any that was set aside. r²SCAN relaxed it, and PBEsol and RPBE are single points, scaled to their own bulk volumes. The parted faces keep the boundary's repeat, with no larger reconstruction, and may keep part of the boundary. This sort missed its lab check, of clean boundaries in metals. The median of three of our higher-energy boundaries stood for a polycrystal. The energies were measured hot, and ours are at 0 K. Works of separation are unchecked."}], "members": [{"member": "Co"}, {"member": "Hf", "r²SCAN": 3.27, "PBEsol": 3.34, "RPBE": 2.77}, {"member": "Os", "r²SCAN": 5.71, "PBEsol": 5.96, "RPBE": 4.86}, {"member": "Re", "r²SCAN": 5.82, "PBEsol": 6.08, "RPBE": 5.06}, {"member": "Ru", "r²SCAN": 4.91, "PBEsol": 5.22, "RPBE": 4.08}, {"member": "Ti", "note": "In our r²SCAN single points the ω phase lies about 15 meV an atom below hcp, so an ω-like core would be favoured.", "r²SCAN": 3.26, "PBEsol": 3.7, "RPBE": 2.97}, {"member": "Zr", "note": "In our r²SCAN single points the ω phase lies about 15 meV an atom below hcp, so an ω-like core would be favoured. With all its atoms free, the cleaved cell's thin grains or its second boundary changed, and r²SCAN's work of separation was 2.66 J/m². So the half of it around that boundary was held, which can leave the work a few per cent high. The grains are distorted even in their middles (an atom's neighbours lie up to 0.13 Å from their places), so the two boundaries interact. ", "r²SCAN": 2.98, "PBEsol": 3.15, "RPBE": 2.58}]}, {"quantity": "the excess volume, in Å³/Å²", "methods_and_checks": [{"for": ["Co"], "about": "DFT at 0 K in the DFT code, on the lowest form that a search with potentials found, but for any that was set aside. The parted faces keep the boundary's repeat, with no larger reconstruction, and may keep part of the boundary. This sort missed its lab check, of clean boundaries in metals. The median of three of our higher-energy boundaries stood for a polycrystal. The energies were measured hot, and ours are at 0 K. Works of separation are unchecked."}, {"for": ["Hf", "Os", "Re", "Ru", "Ti", "Zr"], "about": "DFT at 0 K in the DFT code, on the lowest form that a search with potentials found, but for any that was set aside. r²SCAN relaxed it, and PBEsol and RPBE are single points, scaled to their own bulk volumes. The parted faces keep the boundary's repeat, with no larger reconstruction, and may keep part of the boundary. This sort missed its lab check, of clean boundaries in metals. The median of three of our higher-energy boundaries stood for a polycrystal. The energies were measured hot, and ours are at 0 K. Works of separation are unchecked."}], "members": [{"member": "Co"}, {"member": "Hf", "r²SCAN": 0.09}, {"member": "Os", "r²SCAN": 0.31}, {"member": "Re", "r²SCAN": 0.18}, {"member": "Ru", "r²SCAN": 0.27}, {"member": "Ti", "note": "In our r²SCAN single points the ω phase lies about 15 meV an atom below hcp, so an ω-like core would be favoured.", "r²SCAN": 0.05}, {"member": "Zr", "note": "In our r²SCAN single points the ω phase lies about 15 meV an atom below hcp, so an ω-like core would be favoured. With all its atoms free, the cleaved cell's thin grains or its second boundary changed, and r²SCAN's work of separation was 2.66 J/m². So the half of it around that boundary was held, which can leave the work a few per cent high. The grains are distorted even in their middles (an atom's neighbours lie up to 0.13 Å from their places), so the two boundaries interact. ", "r²SCAN": 0.04}]}]}